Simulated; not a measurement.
{"title": "Surface group's replacement, on GaN(10-10), with one NH₂ on each top Ga and one H on each top N: HCOOH replaces a surface NH₂ with O₂CH, releasing NH₃", "sort": "surface group's replacement", "process": "Steps of this sort occur in a surface's treatment before or during atomic layer deposition. These molecules and this surface are one of many combinations that were calculated for comparison, and need not be a working process.", "equation": "NH₂* + HCOOH → O₂CH* + NH₃", "notation": "A star marks what is bound to the surface.", "surface": "GaN(10-10), with one NH₂ on each top Ga and one H on each top N", "molecules": ["HCOOH, formic acid", "NH₃, ammonia"], "series": [{"series": "on several surfaces: HCOOH replaces a surface NH₂ with O₂CH, releasing NH₃", "what_changes": "the surface", "here": "GaN(10-10), with one NH₂ on each top Ga and one H on each top N"}, {"series": "on GaN(10-10), with one NH₂ on each top Ga and one H on each top N: HY replaces a surface NH₂ with Y, releasing NH₃", "what_changes": "the molecule HY", "here": "HCOOH"}], "method": {"slab": "The slab was cut from the bulk crystal, with 4 bilayers and the same ending on its back. That and the lowest 2 bilayers are held. The best arrangements from annealing with the learned potential PET-MAD-S were at most 0.01 eV lower in DFT. The cell has r²SCAN+rVV10's own lattice constants. For this record DFT relaxed all but the 72 held atoms of the slab's 144 (Ga₄₈N₆₀H₃₆), in a periodic cell of 10.85 by 10.35 Å at 118° (0.99 nm²) that is 30 Å high. Any DFT that went into making the slab beforehand, as for its lattice constants, was done in our DFT code, another plane-wave PAW code.", "dft": "Plane-wave PAW DFT in VASP 6.6.1, with a cutoff of 500 eV, the Γ point alone, Gaussian smearing of 0.01 eV and a dipole correction. Each gas is one molecule in a box, at the same cutoff. The PAW datasets are VASP's C_GW_new, Ga_d, H_GW, N_GW_new and O_GW_new, whose projectors are applied in real space on slabs. Structures were converged on r²SCAN+rVV10's own forces, to 0.03 eV/Å unless a doubt says otherwise, by our optimiser, in which a learned potential only chooses the next point. Each energy is then a single point from a fresh start, with its total moment held at a whole number. Where a closed shell on a slab had orbitals that polarise easily, or a narrow gap, a start with opposed moments was tried too, and a triplet if that won, if the gap was narrow or, in r²SCAN+rVV10, if one atom had filled and empty levels close together. A molecule with a small gap was tried at other total moments. Other methods began from r²SCAN+rVV10's moments, and on a slab kept an open shell's total. The lowest state is given, and that search can miss a lower one. The values in HSE06-D3(BJ), rev-vdW-DF2 and RPBE are such single points on r²SCAN+rVV10's structures, and not those methods' own minima or saddles. RPBE has no dispersion term, so can put a state that dispersion binds, as it does a large adsorbed molecule, far too high. Short launches in RPBE start each run, seed its spins, and print the charges of r²SCAN+rVV10's orbitals, which they then hold still. Their energies and forces, of which VASP can warn, aren't used.", "search": "Paths were searched with the potential PET-MAD (PET-MAD-S 1.6, learned from r²SCAN without spin), with D3(BJ) added. From 2 choices of reacting atoms it relaxed 274 poses with the bonds half made, tried to climb from 33 of them to saddles, and drove the bonds from 52 other starts, and found 3 paths, repeats included. The choices were of these sorts: in place of an NH₂ bonded to one Ga, with the molecule's hydrogen going straight to the NH₂; in place of an NH₂ bonded to one Ga, with the acid's other oxygen binding. A second learned potential made 159 further searches for saddles and relaxed 200 poses of the adsorbed gas. 4 of the lowest paths were then tried in DFT. The record gives one that runs downhill from the gas if there is one, and otherwise the lowest, preferring those without side reactions. Each saddle has a negative curvature in DFT, and was followed down on both sides. A lower path, or another reaction altogether, may exist. Any barrier between the gas and the path's start wasn't searched for in DFT.", "zero_point_terms": "They are harmonic, from the vibrations of 13 atoms at and around the reacting bonds, with all the others held. Each is for r²SCAN+rVV10's own states, and needn't suit a method whose value is between others. DFT's are from central differences of 0.03 Å, which soften the turning of an X–H, so that a free H₂'s or HF's reads up to about 200i cm⁻¹. "}, "known_errors": ["This sort of step hasn't been checked against measurements. Where 17 of our saddles' energies from the gas were set against experiments, mostly for small molecules on silicon and metals, r²SCAN+rVV10 was off by 0.38 eV on average (70% of their mean size), and too low in 16. On the same structures the error was 0.30 eV (55%) in rev-vdW-DF2, 0.28 eV (51%) in RPBE. These checks, and any counts of repeated searches, are from calculations in our DFT code, another code. On our DFT code's structures for 81 cases, VASP's barriers and energies differed from that code's by a mean 0.016 eV in r²SCAN+rVV10 (1.4% of their mean size), by 0.009 eV or less in HSE06-D3(BJ) and RPBE (under 1%), and by 0.031 eV in rev-vdW-DF2 (3%). In the 38 quickest of 64 cases that were repeated whole, r²SCAN+rVV10's values differed by a median 0.013 eV (1%). But three of those searches ended with another path or site, and had values up to fourfold, or 1.5 eV, apart.", "In 97 random steps of this kind, searched with one potential, a second search with twice the tries found a path more than 0.1 eV lower, or one with no barrier, in 16, where barriers averaged 0.9 eV. Three slower ones hadn't ended, and neither search can find a mechanism that wasn't among its routes.", "In our DFT code, a finer k-mesh moved barriers and reaction energies by under 0.01 eV on average (under 1%), and by 0.17 eV at most.", "Energies are electronic ones, extrapolated to no smearing, with no zero-point, thermal or entropy terms and no spin–orbit coupling. They hold for this slab and coverage, and the slab's size wasn't varied for this case."], "doubts": ["Some of these results are doubtful; see the notes after them."], "reacting_bonds": {"site_and_mechanism": "in place of an NH₂ bonded to one Ga, with the molecule's hydrogen going straight to the NH₂", "bonds_to_form": ["H148–N109", "Ga89–O145"], "bonds_to_break": ["O145–H148"], "bonds_free_to_break_or_stay": ["Ga89–N109"]}, "outcome": "One saddle was found on the path.", "values": [{"quantity": "barrier, for a later part of the step", "definition": "The energy of the saddle less that of the path's start.", "eV": {"r²SCAN+rVV10": 0.89, "HSE06-D3(BJ)": 0.97, "rev-vdW-DF2": 0.91, "RPBE": 1.0}, "agreement": "The slab's 3 methods with dispersion span 0.08 eV, or 9% of r²SCAN+rVV10's value.", "zero_point_term_to_add_eV": {"r²SCAN+rVV10": 0.0}}, {"quantity": "saddle's energy from the gas, for a later part of the step", "definition": "The energy of the saddle less that of the reactants apart. It's negative where the saddle lies below the gas's level.", "eV": {"r²SCAN+rVV10": -0.45, "HSE06-D3(BJ)": -0.34, "rev-vdW-DF2": -0.32, "RPBE": 0.5}, "agreement": "The slab's 3 methods with dispersion agree on the sign, and span 0.13 eV, or 29% of r²SCAN+rVV10's value. RPBE, without dispersion, has the opposite sign to r²SCAN+rVV10.", "zero_point_term_to_add_eV": {"r²SCAN+rVV10": 0.05}}, {"quantity": "reverse barrier, for a part of the step", "definition": "The energy of the saddle less that of the path's end.", "eV": {"r²SCAN+rVV10": 0.61, "HSE06-D3(BJ)": 0.67, "rev-vdW-DF2": 0.58, "RPBE": 0.75}, "agreement": "The slab's 3 methods with dispersion span 0.09 eV, or 15% of r²SCAN+rVV10's value.", "zero_point_term_to_add_eV": {"r²SCAN+rVV10": 0.02}}, {"quantity": "adsorption energy", "definition": "The energy of the adsorbed complex less that of the reactants apart. It's negative where the gas binds, before it reacts. Only places near the reacting sites were searched.", "eV": {"r²SCAN+rVV10": -0.53, "HSE06-D3(BJ)": -0.48, "rev-vdW-DF2": -0.42, "RPBE": 0.1}, "agreement": "The slab's 3 methods with dispersion agree on the sign, and span 0.11 eV, or 21% of r²SCAN+rVV10's value. RPBE, without dispersion, has the opposite sign to r²SCAN+rVV10.", "zero_point_term_to_add_eV": {"r²SCAN+rVV10": -0.01}}, {"quantity": "reaction energy", "definition": "The energy of the products apart less that of the reactants apart. It's negative where the step releases energy. The surface after was relaxed from this path's end, and may not be in its lowest form.", "eV": {"r²SCAN+rVV10": -0.6, "HSE06-D3(BJ)": -0.57, "rev-vdW-DF2": -0.51, "RPBE": -0.34}, "agreement": "The slab's 3 methods with dispersion agree on the sign, and span 0.09 eV, or 15% of r²SCAN+rVV10's value. RPBE, without dispersion, has the same sign as r²SCAN+rVV10.", "zero_point_term_to_add_eV": {"r²SCAN+rVV10": -0.05}}, {"quantity": "reaction energy to the lowest product found", "definition": "The same equation's energy, to the lowest product of a separate search over sites and conformers, which a learned potential proposed and DFT relaxed. No path to that product was calculated. This case's series take this value. Its route or site, before it relaxed: in place of an NH₂ bonded to one Ga, with the molecule's hydrogen going straight to the NH₂. In it Ga89 is bonded to O145, N83, N95 and N80; O145 is bonded to C146 and Ga89.", "eV": {"r²SCAN+rVV10": -0.78, "HSE06-D3(BJ)": -0.71, "rev-vdW-DF2": -0.7, "RPBE": -0.48}, "agreement": "The slab's 3 methods with dispersion agree on the sign, and span 0.08 eV, or 10% of r²SCAN+rVV10's value. RPBE, without dispersion, has the same sign as r²SCAN+rVV10."}, {"quantity": "reaction energy before anything leaves", "definition": "The energy of the path's end less that of the reactants apart.", "eV": {"r²SCAN+rVV10": -1.05, "HSE06-D3(BJ)": -1.0, "rev-vdW-DF2": -0.89, "RPBE": -0.24}, "agreement": "The slab's 3 methods with dispersion agree on the sign, and span 0.16 eV, or 15% of r²SCAN+rVV10's value. RPBE, without dispersion, has the same sign as r²SCAN+rVV10.", "zero_point_term_to_add_eV": {"r²SCAN+rVV10": 0.03}}, {"quantity": "desorption energy of what leaves", "definition": "The energy of the products apart less that of the path's end. It includes the surface's relaxation afterwards, and no barrier to it was searched for.", "eV": {"r²SCAN+rVV10": 0.46, "HSE06-D3(BJ)": 0.43, "rev-vdW-DF2": 0.38, "RPBE": -0.1}, "agreement": "The slab's 3 methods with dispersion agree on the sign, and span 0.08 eV, or 17% of r²SCAN+rVV10's value. RPBE, without dispersion, has the opposite sign to r²SCAN+rVV10.", "zero_point_term_to_add_eV": {"r²SCAN+rVV10": -0.08}}], "notes": ["No rate is given, since the barrier or the vibrations that were calculated don't support one.", "HSE06-D3(BJ)'s exact exchange is on VASP's coarser grid (PRECFOCK = Fast). "], "states": {"about": "All of these are r²SCAN+rVV10's, unless a key names another method. An atom's number is its place in the cell, and a bonded neighbour is any atom within about 1.3 times the sum of the covalent radii, which at a saddle can be a mere contact. Energies count from the surface before the step, with any arriving gas far away. An imaginary wavenumber is from DFT's curvature along a direction that the optimiser's model gave, so its size is roughly a lower limit. Stiff vibrations are the harmonic ones above 1300 cm⁻¹, of the atoms around the reacting bonds alone. A slab's gap and edges are those of the whole thin slab at its k-points, surface states and underside included, so they aren't the material's own. Where a molecule has no bound empty level, its LUMO is a state of its box. The dipole is the whole cell's, and is positive where its positive end is on top. Bader's charges are from VASP's smooth valence density, in basins that critic2 found, and in tests lay up to 0.23 e from those of our DFT code (about 6% of Si's, and 10% of H's). ", "in_order": [{"state": "the surface before the step", "is": "a minimum", "lengths_Å": {"Ga89–N109": 1.89}, "stiff_vibrations_per_cm": [1573, 3329, 3402, 3514], "bonded_neighbours_Å": {"Ga89": "N109 1.89, N83 1.95, N80 1.96, N95 1.96", "N109": "H110 1.02, H111 1.02, Ga89 1.89"}, "bader_charges_e": {"Ga89": 1.64, "N109": -1.42}, "gap_eV": {"r²SCAN+rVV10": 2.56, "HSE06-D3(BJ)": 3.57}, "band_edges_from_the_vacuum_eV": {"r²SCAN+rVV10": {"highest_filled": -5.08, "lowest_empty": -2.52}, "HSE06-D3(BJ)": {"highest_filled": -5.72, "lowest_empty": -2.15}}, "dipole_e_Å": 0.31}, {"state": "the arriving gas", "is": "a molecule of CH₂O₂", "lengths_Å": {"O145–H148": 0.97}, "stiff_vibrations_per_cm": [1392, 1813, 3029, 3675], "bonded_neighbours_Å": {"O145": "H148 0.97, C146 1.34", "H148": "O145 0.97"}, "bader_charges_e": {"O145": -1.19, "H148": 0.64}, "homo_lumo_gap_eV": {"r²SCAN+rVV10": 6.05, "HSE06-D3(BJ)": 7.46}}, {"state": "the adsorbed complex", "is": "a minimum off the path, the lowest that was found with the gas whole, which may lie at another site", "energy_eV": -0.53, "lengths_Å": {"O145–H148": 1.06, "H148–N103": 1.55, "H148–Ga87": 2.72}, "bonded_neighbours_Å": {"Ga87": "N103 1.92, N83 1.94, N81 1.94, N93 1.94", "N103": "H105 1.02, H104 1.02, Ga87 1.92", "O145": "H148 1.06, C146 1.32", "H148": "O145 1.06"}, "bader_charges_e": {"Ga87": 1.64, "N103": -1.4, "O145": -1.27, "H148": 0.63, "sum over the atoms from the gas": -0.12}, "gap_eV": {"r²SCAN+rVV10": 2.57, "HSE06-D3(BJ)": 3.58}, "dipole_e_Å": -0.07}, {"state": "the path's start", "is": "a minimum", "energy_eV": -1.33, "lengths_Å": {"H148–N109": 1.05, "Ga89–O145": 4.06, "O145–H148": 1.69, "Ga89–N109": 1.97}, "bonded_neighbours_Å": {"Ga89": "N80 1.92, N83 1.93, N95 1.93, N109 1.97", "N109": "H110 1.02, H148 1.05, H111 1.06, Ga89 1.97", "O145": "C146 1.27", "H148": "N109 1.05"}, "bader_charges_e": {"Ga89": 1.65, "N109": -1.4, "O145": -1.28, "H148": 0.54, "sum over the atoms from the gas": -0.31}, "gap_eV": {"r²SCAN+rVV10": 2.59, "HSE06-D3(BJ)": 3.6}, "dipole_e_Å": 0.09}, {"state": "the saddle", "is": "a saddle", "energy_eV": -0.45, "lengths_Å": {"H148–N109": 1.01, "Ga89–O145": 2.37, "O145–H148": 2.22, "Ga89–N109": 2.16}, "angles_deg": {"O145–H148–N109": 99, "Ga89–N109–H148": 109, "H148–O145–Ga89": 71, "N109–Ga89–O145": 69}, "bonded_neighbours_Å": {"Ga89": "N83 1.96, N95 1.97, N80 1.99, N109 2.16, O145 2.37", "N109": "H148 1.01, H110 1.02, H111 1.05, Ga89 2.16", "O145": "C146 1.28, Ga89 2.37", "H148": "N109 1.01"}, "bader_charges_e": {"Ga89": 1.7, "N109": -1.33, "O145": -1.28, "H148": 0.45}, "gap_eV": {"r²SCAN+rVV10": 2.57, "HSE06-D3(BJ)": 3.58}, "dipole_e_Å": 0.24}, {"state": "the path's end", "is": "a minimum", "energy_eV": -1.05, "lengths_Å": {"H148–N109": 1.02, "Ga89–O145": 1.92, "O145–H148": 3.2, "Ga89–N109": 3.74}, "bonded_neighbours_Å": {"Ga89": "N83 1.92, N80 1.92, N95 1.93, O145 1.92", "N109": "H148 1.02, H110 1.02, H111 1.02", "O145": "C146 1.29, Ga89 1.92", "H148": "N109 1.02"}, "bader_charges_e": {"Ga89": 1.7, "N109": -1.32, "O145": -1.27, "H148": 0.41}, "gap_eV": {"r²SCAN+rVV10": 2.59, "HSE06-D3(BJ)": 3.6}, "dipole_e_Å": 0.18}, {"state": "the surface after the step", "is": "a minimum", "lengths_Å": {"Ga89–O145": 1.91}, "stiff_vibrations_per_cm": [1309, 1391, 1671, 2971, 3348], "bonded_neighbours_Å": {"Ga89": "O145 1.91, N83 1.92, N80 1.92, N95 1.93", "O145": "C146 1.29, Ga89 1.91"}, "bader_charges_e": {"Ga89": 1.7, "O145": -1.26}, "gap_eV": {"r²SCAN+rVV10": 2.59, "HSE06-D3(BJ)": 3.59}, "band_edges_from_the_vacuum_eV": {"r²SCAN+rVV10": {"highest_filled": -5.48, "lowest_empty": -2.9}, "HSE06-D3(BJ)": {"highest_filled": -6.14, "lowest_empty": -2.55}}, "dipole_e_Å": 0.09}, {"state": "the leaving gas", "is": "a molecule of NH₃", "lengths_Å": {"H148–N109": 1.01}, "stiff_vibrations_per_cm": [1664, 1665, 3452, 3573, 3577], "bonded_neighbours_Å": {"N109": "H148 1.01, H111 1.01, H110 1.01", "H148": "N109 1.01"}, "bader_charges_e": {"N109": -1.24, "H148": 0.42}, "homo_lumo_gap_eV": {"r²SCAN+rVV10": 6.2, "HSE06-D3(BJ)": 6.75}}]}, "structures": {"about": "Positions in Å of the reacting groups and the atoms that hold them, with the vacuum along +z. The slab is periodic in its plane, so two bonded atoms may be printed a cell apart. The minima and saddles are r²SCAN+rVV10's.", "the path's start": "N80 9.91 1.70 16.66; N83 7.11 0.19 16.66; Ga89 8.20 1.53 17.52; N95 7.28 3.23 17.46; N109 8.21 1.17 19.46; H110 8.39 2.01 20.00; H111 7.23 0.81 19.66; O145 9.83 -0.84 20.38; C146 9.02 -1.74 20.74; O147 7.96 -2.06 20.16; H148 8.87 0.42 19.79; H149 9.28 -2.29 21.67", "the saddle": "N80 9.86 1.70 16.74; N83 7.13 0.20 16.72; Ga89 8.15 1.51 17.75; N95 7.31 3.26 17.40; N109 7.20 1.76 19.67; H110 6.65 2.62 19.74; H111 6.55 0.96 19.86; O145 9.40 0.43 19.45; C146 9.14 -0.49 20.31; O147 8.39 -1.46 20.14; H148 7.92 1.79 20.38; H149 9.69 -0.39 21.27", "the path's end": "N80 9.92 1.72 16.65; N83 7.12 0.18 16.65; Ga89 8.22 1.50 17.51; N95 7.30 3.19 17.50; N109 5.97 2.61 20.29; H110 5.01 2.97 20.31; H111 5.89 1.59 20.21; O145 8.56 1.28 19.38; C146 8.67 0.33 20.25; O147 8.62 -0.88 20.04; H148 6.40 2.81 21.18; H149 8.84 0.71 21.27"}, "notes_on_the_results": {"doubts": ["At the path's start O145–H148 parted already. No saddle was located for that, and one may lie higher.", "One of the potential's lowest adsorbed complexes reacted as DFT relaxed it, by this step or another, so there may be a way with no barrier, or a deeper well before the saddle.", "The barrier counts from the path's start, in which a bond has already changed, and which lies 0.81 eV below the whole adsorbed gas."]}, "run_times": ["search for the step's paths with the learned potential PET-MAD and D3(BJ) (149 atoms): 19,197 s on 16 vCPUs (AMD EPYC).", "first guesses at the step's saddles with the learned potential PET-MAD and D3(BJ) (149 atoms): 559 s on 16 vCPUs (AMD EPYC).", "searches for saddles and their ends with a learned potential, and not DFT, 3 runs (149 atoms): 54 to 323 s each on one shared H100.", "turning groups about their bonds, with no energies: 4 s on 4 vCPUs (AMD EPYC).", "relaxations with a learned potential, and not DFT, 2 runs (145 to 149 atoms): 39 to 62 s each on one shared H100.", "checks of the proposed structures with the learned potential PET-MAD and D3(BJ), 2 runs (149 atoms): 42 to 254 s each on 8 vCPUs (Intel Xeon).", "r²SCAN+rVV10 relaxation in VASP, with the learned potential PET-MAD choosing the steps, 10 runs (144 to 149 atoms): 408 to 2,673 s each on 32 vCPUs (AMD EPYC, Intel Xeon).", "r²SCAN+rVV10 single point in VASP, after a rough start in RPBE, 13 runs (144 to 149 atoms): 410 to 1,442 s each on 32 vCPUs (AMD EPYC, Intel Xeon).", "r²SCAN+rVV10 relaxation of a molecule in VASP, with the learned potential PET-MAD choosing the steps, 2 runs (4 to 5 atoms): 144 to 194 s each on 8 vCPUs (AMD EPYC).", "r²SCAN+rVV10 single point of a molecule in VASP, after a rough start in RPBE, 2 runs (4 to 5 atoms): 108 to 129 s each on 8 vCPUs (AMD EPYC).", "r²SCAN+rVV10 search for saddles and their ends in VASP, with the learned potential PET-MAD choosing the steps (149 atoms): 10,084 s on 32 vCPUs (Intel Xeon).", "search for the lowest product with the learned potential PET-MAD and D3(BJ) (149 atoms): 725 s on 16 vCPUs (AMD EPYC).", "rev-vdW-DF2 single point in VASP, after a rough start in RPBE, 7 runs (144 to 149 atoms): 328 to 1,011 s each on 16 vCPUs (AMD EPYC, Intel Xeon).", "RPBE single point in VASP, after a rough start in RPBE, 7 runs (144 to 149 atoms): 325 to 861 s each on 16 vCPUs (AMD EPYC, Intel Xeon).", "HSE06-D3(BJ) single point in VASP, after a rough start in RPBE, 7 runs (144 to 149 atoms): 552 to 1,088 s each on 32 vCPUs (AMD EPYC, Intel Xeon).", "rev-vdW-DF2 single point of a molecule in VASP, after a rough start in RPBE, 2 runs (4 to 5 atoms): 42 to 52 s each on 8 vCPUs (AMD EPYC).", "RPBE single point of a molecule in VASP, after a rough start in RPBE, 2 runs (4 to 5 atoms): 24 to 28 s each on 8 vCPUs (AMD EPYC).", "HSE06-D3(BJ) single point of a molecule in VASP, after a rough start in RPBE, 2 runs (4 to 5 atoms): 22 to 42 s each on 8 vCPUs (AMD EPYC).", "r²SCAN+rVV10 force constants by finite differences in VASP, 6 runs (144 to 149 atoms): 6,596 to 11,549 s each on 32 vCPUs (AMD EPYC).", "r²SCAN+rVV10 force constants by finite differences in VASP, 2 runs (4 to 5 atoms): 562 to 828 s each on 8 vCPUs (AMD EPYC)."]}